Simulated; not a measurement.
{"formula": "Ge", "space_group": "Fd-3m", "property": "a dopant's or impurity's charge states, levels and formation energy", "of": {"defect": "Re on Ge's site"}, "series": ["Guests on Ge's site in Ge (Fd-3m)", "Re on Ge's site in different crystals"], "results": {"r²SCAN": {"method": {"name": "r²SCAN supercell at one k-point, searched from several starting structures in PBEsol, corrected for its size, and set against HSE06's band edges, with the energies of the states that are stable or nearly so from a larger supercell of 128 atoms at four k-points", "program": "VASP 6.6.1 for the supercells and the alignment of the band edges, and our DFT code for the host's permittivities, gap in HSE06 and competing phases, with our own scripts for the search, the relaxations and the size correction", "known_error": "As it's run here, against 33 measured levels of 4d and 5d metals on a site (21 in Si or Ge), this method was 0.18 eV off on average, or 14% of the gap (35% at worst), and mostly too high, where guessing mid-gap is 26% off. Any that it didn't find in the gap (5) count as at its edge. That passed our mark. For impurities of all sorts it missed our pass mark in Ge, since it lacked over a fifth of the levels and it often mistook the change from one guest to another: 29 levels were 24% of the gap off on average, and mostly too high. The tests of the method as it's run here weren't blind: the calculation, and our rules for which values count, were refined after results on those cases had been seen, though nothing was fitted to them. Formation energies were checked only for 8 interstitial 3d metals in Si, and were 0.43 eV (16%) from measured ones on average, and mostly too low.", "formation_energies": "They are VASP's, all raised by 0.04 eV, which is our DFT code's difference from it on single points at a charge of −1, each with its own elements. That is because VASP's PAW files here are lighter."}, "values": {"host_band_gap_in_HSE06_eV": 0.76, "stable_charges": [0, -1], "further_charges_may_be_stable": true, "transition_levels": [{"charges": "0/-1", "rests_on": "a hydrogen-like model with r²SCAN's band mass", "above_valence_band_eV": 0.01, "below_conduction_band_eV": 0.75, "kind": "shallow acceptor"}], "formation_energy_with_fermi_level_at_valence_band_top_eV": {"0": 3.08, "-1": 3.1, "-2": 4.1, "-3": 5.27}, "formation_energy_with_fermi_level_in_mid_gap_eV": 2.72, "growth_for_these_energies": {"favours_the_defect": "most", "chemical_potentials_from_elements_at_0_K_eV": {"Re": 0.0, "Ge": 0.0}, "in_equilibrium_with": ["elemental Re"]}}, "bader_charges": {"method": "Bader's partition of r²SCAN's density in our DFT code, on VASP's structures and spins, in units of e. They are usually much smaller than formal charges.", "by_the_cell's_charge": {"−1": {"guest": -0.08, "atom_that_it_replaces": 0.0, "nearest_neighbours": [{"element": "Ge", "count": 4, "mean_charge": 0.01, "in_the_perfect_crystal": 0.0}]}}}, "second_code": {"method": "Our DFT code repeated the stable states in r²SCAN as single points on VASP's structures and spins, with its own PAW files and its own energies of the elements. It then searched each for a lower electronic state, with the spin free and the atoms held. The structures, the band edges, any change in a larger supercell and any hydrogen-like estimate are taken from the first calculation, so those aren't checked.", "formation_energy_from_the_elements_in_mid_gap": {"VASP_eV": 2.68, "dft_eV": 2.72, "difference_as_percent": 1.5}, "search_by_charge": {"−1": "It found no state more than 0.05 eV lower."}}}, "HSE06": {"method": {"name": "HSE06 supercell at one k-point, with the atoms relaxed from where r²SCAN left them after a search in PBEsol, and corrected for its size, with r²SCAN's changes of energy in a larger supercell of 128 atoms at four k-points", "program": "Our DFT code, after the semilocal runs in VASP 6.6.1, with our own scripts for the search, the relaxations and the size correction", "known_error": "As it's run here, against 33 measured levels of 4d and 5d metals on a site (21 in Si or Ge), this method was 0.12 eV off on average, or 10% of the gap (32% at worst), and mostly too high, where guessing mid-gap is 26% off. Any that it didn't find in the gap (6) count as at its edge. That passed our mark. For impurities of all sorts it missed our pass mark in Ge, since it lacked over a fifth of the levels and it often mistook the change from one guest to another: 30 levels were 24% of the gap off on average, and mostly too high. The tests of the method as it's run here weren't blind: the calculation, and our rules for which values count, were refined after results on those cases had been seen, though nothing was fitted to them."}, "values": {"host_band_gap_eV": 0.76, "stable_charges": [0, -1], "further_charges_may_be_stable": true, "transition_levels": [{"charges": "0/-1", "above_valence_band_eV": 0.1, "below_conduction_band_eV": 0.66}]}}, "DD-RSH-CAM": {"method": {"name": "DD-RSH-CAM supercell at one k-point, with the atoms relaxed from where r²SCAN left them after a search in PBEsol, and corrected for its size, with r²SCAN's changes of energy in a larger supercell of 128 atoms at four k-points", "program": "Our DFT code, after the semilocal runs in VASP 6.6.1, with our own scripts for the search, the relaxations and the size correction", "known_error": "As it's run here, against 31 measured levels of 4d and 5d metals on a site (21 in Si or Ge), this method was 0.17 eV off on average, or 13% of the gap (32% at worst), and mostly too high, where guessing mid-gap is 25% off. Any that it didn't find in the gap (6) count as at its edge. That passed our mark. It gave no value for 2 more. For impurities of all sorts it missed our pass mark in Ge, since it lacked over a fifth of the levels and it often mistook the change from one guest to another: 30 levels were 23% of the gap off on average, and mostly too high. The tests of the method as it's run here weren't blind: the calculation, and our rules for which values count, were refined after results on those cases had been seen, though nothing was fitted to them."}, "values": {"host_band_gap_eV": 0.71, "stable_charges": [0, -1], "further_charges_may_be_stable": true, "transition_levels": [{"charges": "0/-1", "above_valence_band_eV": 0.06, "below_conduction_band_eV": 0.65}]}}}, "agreement": "The functionals r²SCAN, HSE06 and DD-RSH-CAM agree that this defect can turn negative (an acceptor level), and that it is stable at a charge of 0 and −1. A level counts here however deep it is, and needn't dope the crystal. Further charges may be stable in each. The one level that can be compared is (0/−1): r²SCAN, HSE06 and DD-RSH-CAM put it 1%, 13% and 8% of the way up their gaps, and differ by 12% of the gap. In r²SCAN it is taken as shallow, with a hydrogen-like model's depth. These results aren't independent: the hybrids start from r²SCAN's structures and spins, or from each other's, and try no other charge, and r²SCAN takes HSE06's band edges.", "formation_energy_from_the_elements_in_mid_gap": {"about": "The guest comes from its element at 0 K, and any atom that it replaces returns to its own, so no compound limits their chemical potentials. The Fermi level is in the middle of HSE06's gap, and each method has its own lowest charge there. The elements have r²SCAN's structures and magnetic orders in each method, but for weak moments and moves worth under 0.05 eV, and any change that r²SCAN found in a larger supercell is added in each. Unless it's noted otherwise, the r²SCAN and rev-vdW-DF2 values are VASP's, shifted by our DFT code's difference from it on single points in r²SCAN. The HSE06 value comes from the same code and supercells as its levels, with no dispersion forces. The rev-vdW-DF2 value comes from single points in VASP on r²SCAN's structures and spins, at each charge within 0.5 eV of the lowest in r²SCAN. HSE06's and rev-vdW-DF2's formation energies haven't been checked against measurements. HSE06's value rests on elemental Re, and a hybrid is poorly suited to a metal with partly filled d bands.", "r²SCAN": {"program": "VASP, shifted towards our DFT code", "charge": -1, "energy_eV": 2.72}, "HSE06": {"program": "our DFT code", "charge": -1, "energy_eV": 2.92, "by_charge_with_fermi_level_at_valence_band_top_eV": {"0": 3.21, "−1": 3.3}}, "rev-vdW-DF2": {"program": "VASP, shifted towards our DFT code", "charge": -1, "energy_eV": 2.82}, "agreement": {"on_the_sign": "they agree", "spread_eV": 0.2, "spread_as_percent_of_the_mean_size": 7}}, "explaining_quantities": {"about": "These are for the first supercell, and the charges that came out stable, except those whose energy is only an estimate. Each functional relaxes from the last one's structure, and stops once it's predicted to gain under 8 meV more (16 in r²SCAN, after its first step), so distances may be a few hundredths of an Å off its own minimum, or still the last one's. One k-point can split bonds that should be equal, by as much as 6% for a soft centre in a narrow gap, and so a splitting of that size doesn't show a real distortion. A guest's move off its site may be false too. Orbitals are Kohn–Sham ones at the supercell's one k-point, which misses the band edges, and count from that functional's own valence-band top with no correction for the cell's charge, so they aren't transition levels. The nearest atoms needn't all be bonded.", "host_band_edges_on_r²SCAN's_structure_with_the_mean_potentials_aligned": {"r²SCAN": {"valence_band_top_eV": 0.0, "conduction_band_bottom_eV": 0.39}, "HSE06": {"valence_band_top_eV": -0.14, "conduction_band_bottom_eV": 0.62}}, "host_static_permittivity_in_r²SCAN_principal_values": [17.6, 17.6, 17.6], "r²SCAN": {"moments_and_shares": "within VASP's atomic spheres", "nearest_atoms_of_the_replaced_atom_Å": {"Ge": [2.45, 2.45, 2.46, 2.46]}, "by_charge": {"-1": {"nearest_atoms_Å": {"Ge": [2.39, 2.39, 2.4, 2.4]}, "guest_off_its_site_Å": 0.02, "largest_move_of_a_host_atom_Å": 0.08, "the_cell's_moment_μB": 0, "highest_filled_orbital": {"eV": -0.27, "percent_on_the_guest": 61}, "lowest_empty_orbital": {"eV": 0.69, "percent_on_the_guest": 33}}}}, "HSE06": {"moments_and_shares": "Hirshfeld's and Voronoi's, in our DFT code", "nearest_atoms_of_the_replaced_atom_Å": {"Ge": [2.45, 2.45, 2.46, 2.46]}, "by_charge": {"0": {"nearest_atoms_Å": {"Ge": [2.43, 2.43, 2.44, 2.44]}, "guest_off_its_site_Å": 0.06, "largest_move_of_a_host_atom_Å": 0.07, "the_cell's_moment_μB": 1, "moment_on_the_guest_μB": 0.88, "highest_filled_orbital": {"eV": -0.46, "percent_on_the_guest": 4}, "lowest_empty_orbital": {"eV": 0.55, "percent_on_the_guest": 52}}, "-1": {"nearest_atoms_Å": {"Ge": [2.39, 2.39, 2.39, 2.4]}, "guest_off_its_site_Å": 0.01, "largest_move_of_a_host_atom_Å": 0.08, "the_cell's_moment_μB": 0, "highest_filled_orbital": {"eV": -0.43, "percent_on_the_guest": 5}, "lowest_empty_orbital": {"eV": 1.02, "percent_on_the_guest": 25}}}}, "DD-RSH-CAM": {"moments_and_shares": "Hirshfeld's and Voronoi's, in our DFT code", "nearest_atoms_of_the_replaced_atom_Å": {"Ge": [2.45, 2.45, 2.46, 2.46]}, "by_charge": {"0": {"nearest_atoms_Å": {"Ge": [2.42, 2.42, 2.43, 2.43]}, "guest_off_its_site_Å": 0.08, "largest_move_of_a_host_atom_Å": 0.09, "the_cell's_moment_μB": 1, "moment_on_the_guest_μB": 0.92, "highest_filled_orbital": {"eV": -0.43, "percent_on_the_guest": 4}, "lowest_empty_orbital": {"eV": 0.46, "percent_on_the_guest": 50}}, "-1": {"nearest_atoms_Å": {"Ge": [2.38, 2.38, 2.39, 2.39]}, "guest_off_its_site_Å": 0.02, "largest_move_of_a_host_atom_Å": 0.09, "the_cell's_moment_μB": 0, "highest_filled_orbital": {"eV": -0.39, "percent_on_the_guest": 4}, "lowest_empty_orbital": {"eV": 0.92, "percent_on_the_guest": 25}}}}}, "structure": {"host": {"relaxed_in": "r²SCAN", "relaxed_by": "our DFT code", "origin_choice": 2, "cell": {"a": 5.676}, "sites": [["Ge", "8a", 0.125, 0.125, 0.125]], "starting_structure": "a measured one from the Crystallography Open Database"}, "defect_in_r²SCAN": {"supercell_vectors_Å": [[8.515, -8.515, 0.0], [8.515, 0.0, 8.515], [0.0, -8.515, 8.515]], "the_16_nearest_atoms_from_the_guest_by_charge_Å": {"-1": [["Ge", 1.38, -1.38, 1.37], ["Ge", -1.39, 1.38, 1.37], ["Ge", -1.38, -1.38, -1.4], ["Ge", 1.38, 1.38, -1.4], ["Ge", 0.0, 2.83, 2.81], ["Ge", 2.83, 0.0, 2.81], ["Ge", 0.0, -2.84, 2.81], ["Ge", -2.84, 0.0, 2.81], ["Ge", 2.83, -2.83, -0.02], ["Ge", -2.83, 2.83, -0.02], ["Ge", 2.84, 2.84, -0.05], ["Ge", -2.84, -2.84, -0.05], ["Ge", 2.83, 0.01, -2.86], ["Ge", 0.0, 2.84, -2.86], ["Ge", -2.84, -0.01, -2.85], ["Ge", -0.01, -2.84, -2.85]]}}}, "notes": {"on all the methods": ["Charges from +3 to −3 were calculated, in a supercell of 54 atoms whose images lie 12.0 Å apart. There, at one mean-value k-point, away from Γ, VASP relaxed 34 defect structures with PBEsol, and then, with r²SCAN, the best at each charge that the defect held. A relaxation stops, often at its first step in the second functional, once it is predicted to gain under 4 meV more in the first or 8 meV in the second (16 after its first step), and that gain is counted. One that runs out of steps may have up to 50 meV left. The size correction (after Kumagai and Oba) uses a static permittivity of 17.6. Across a direct gap of only 0.35 eV that permittivity may be too large, and so the correction too small. Of the structures in PBEsol, 8 began from random distortions, at charges of −1 and −2. Where PBEsol left other forms near the best there, the lowest few were relaxed in r²SCAN too. That stage found no clearly lower state that is counted.", "Only the nearest neighbours are listed, so longer bonds may be left out.", "Every value leaves out spin–orbit coupling, which in r²SCAN narrows the host's gap by 0.09 eV (26%). It is strong in the 5d shell of Re, so any level or spin that involves that shell is less sure.", "The host was relaxed with its symmetry kept. On a coarser k-mesh that both codes took, VASP's gap with the supercell's PAW files differs from our DFT code's in HSE06 by −0.033 eV (−4.3%), and in DD-RSH-CAM by −0.028 eV (−4.0%).", "DD-RSH-CAM's share of exact exchange comes from the electronic permittivity in r²SCAN, and wasn't made self-consistent. Fitted to the screening in the random-phase approximation on r²SCAN's bands, its inverse range is 1.20 Å⁻¹.", "On r²SCAN's lattice Ge's conduction-band bottom lies at Γ in r²SCAN, and in HSE06 the valleys at Γ and L are level to within 0.01 eV. A shallow donor's estimate takes the mass at Γ, which is much lighter, so it is too shallow.", "The search can still miss a lower structure. In 91 settled defects of a random sample, twelve further random starting structures at each charge that they held lowered the least energy at some Fermi level by over 0.1 eV in 11, in r²SCAN's first supercell. The median of those falls was 0.4 eV (17% of the gap), and the largest 1.9 eV. Counting unstable charges too, 27 of 424 states fell by over 0.1 eV. This record's values include no such further random structures.", "To scale any error here, 0.1 eV is 13% of this crystal's gap in HSE06. The tests and other runs of ours that the methods' notes cite mostly used earlier builds of the programs."], "on r²SCAN": ["Aligned by the mean electrostatic potential, HSE06's valence-band top lies 0.14 eV below r²SCAN's, and its conduction-band bottom 0.23 eV above r²SCAN's, whose gap is 0.39 eV with the supercell's settings. Unless it is said below, a deep level stays put while those edges move, so its depth changes by that edge's shift.", "With r²SCAN, VASP also relaxed the states that are stable or nearly so in a larger supercell, of 128 atoms whose images lie 16.1 Å apart, and corrected them likewise. That changed their energies by +0.03 eV at −1 and +0.13 eV at −2. In that cell they and the perfect crystal were last relaxed with four k-points in place of one, which by itself changed their energies by up to 0.05 eV. But at −2 the run with four can't be used, as it didn't finish, moved the far atoms too or brought one of the defect's levels into a band. So the energy there is less sure, and takes that change from the nearest charge that has its own. The results include those changes, while the structures are the first cell's. Any other charge takes the change of the nearest one that was repeated. Counting from the valence-band top, the first cell alone gave (0/−1) shallow, about 0.012 eV from the valence-band top by a hydrogen-like model.", "The level (0/−1) is shallow: no deeper state of its hole was found by a search that began in PBEsol, and a hydrogen-like model with a calculated band mass of 0.27 free-electron masses binds it by roughly 0.012 eV.", "At a charge of −1, it has 4 Ge at 2.39 Å, where Ge had 4 Ge at 2.46 Å.", "Where Re has a partly filled d or f shell, its levels are less sure, since r²SCAN misplaces such a shell.", "The chemical potentials rest on energies at 0 K in r²SCAN, by our DFT code, of the elements, the host and any competing phases, each relaxed within its symmetry and searched for lower magnetic states in small cells. Those phases were picked from lists of known and predicted crystals by earlier calculations and learned potentials' estimates, so one may have been missed. Unmeasured cells that seem to be only the host with a little of the guest weren't counted."], "on HSE06": ["Our DFT code then relaxed the perfect cell and five of the defect's structures in HSE06, on the same lattice. The perfect cell's atoms hardly moved. The valence-band top is the perfect cell's highest level, moved by HSE06's step from its k-point to the true top, and the gap of 0.8 eV is HSE06's by our DFT code.", "At each structure's end our DFT code searched for a lower electronic state, with the net spin free. The atoms were held in that search, so it can miss a state that is lower only once they have moved. For the states that count it found none more than 0.03 eV lower.", "With r²SCAN, VASP also relaxed the states that are stable or nearly so in a larger supercell, of 128 atoms whose images lie 16.1 Å apart, and corrected them likewise. That changed their energies by +0.03 eV at −1 and +0.13 eV at −2. In that cell they and the perfect crystal were last relaxed with four k-points in place of one, which by itself changed their energies by up to 0.05 eV. But at −2 the run with four can't be used, as it didn't finish, moved the far atoms too or brought one of the defect's levels into a band. So the energy there is less sure, and takes that change from the nearest charge that has its own. HSE06 wasn't run in that cell, and its energies at those charges are given the same changes. Any other charge takes the change of the nearest one that was repeated.", "As the Fermi level rises through the gap, the defect's charge goes from 0 to −1. (0/−1) lies 0.10 eV above the valence-band top and 0.66 eV below the conduction-band bottom. No positive state was found to be stable in the gap.", "Counting from the valence-band top, the study from r²SCAN's energies, in the same gap, has (0/−1) shallow, about 0.012 eV from the valence-band top by a hydrogen-like model.", "At a charge of 0, with one unpaired electron and 84% of the atoms' spin on one Re, it has 4 Ge at 2.43 Å, where Ge had 4 Ge at 2.46 Å. At a charge of −1, it has 4 Ge at 2.39 Å, where Ge had 4 Ge at 2.46 Å.", "The defect's own relaxation in HSE06 gained 0.13 eV at 0, 0.00 eV at −1, 0.00 eV at −2 and 0.01 eV at −3.", "Where Re has a partly filled d or f shell, its levels are less sure, since its starting structures and spins come from semilocal functionals, and a hybrid too can misplace such a shell."], "on DD-RSH-CAM": ["Our DFT code then relaxed the perfect cell and five of the defect's structures in DD-RSH-CAM, on the same lattice. The perfect cell's atoms hardly moved. The valence-band top is the perfect cell's highest level, moved by DD-RSH-CAM's step from its k-point to the true top, and the gap of 0.7 eV is DD-RSH-CAM's by our DFT code. DD-RSH-CAM's share of exact exchange falls from 100% at short range to 6% at long range, which is the inverse of the crystal's electronic permittivity, and is half way between at 0.4 Å.", "At each structure's end our DFT code searched for a lower electronic state, with the net spin free. The atoms were held in that search, so it can miss a state that is lower only once they have moved. At a charge of 0 the state that counts is that search's, with one unpaired electron, and lies 0.23 eV below the state with one unpaired electron from which the search began, which is part of its gain on relaxing.", "With r²SCAN, VASP also relaxed the states that are stable or nearly so in a larger supercell, of 128 atoms whose images lie 16.1 Å apart, and corrected them likewise. That changed their energies by +0.03 eV at −1 and +0.13 eV at −2. In that cell they and the perfect crystal were last relaxed with four k-points in place of one, which by itself changed their energies by up to 0.05 eV. But at −2 the run with four can't be used, as it didn't finish, moved the far atoms too or brought one of the defect's levels into a band. So the energy there is less sure, and takes that change from the nearest charge that has its own. DD-RSH-CAM wasn't run in that cell, and its energies at those charges are given the same changes. Any other charge takes the change of the nearest one that was repeated.", "As the Fermi level rises through the gap, the defect's charge goes from 0 to −1. (0/−1) lies 0.06 eV above the valence-band top and 0.65 eV below the conduction-band bottom. No positive state was found to be stable in the gap.", "Counting from the valence-band top, the study from r²SCAN's energies, in HSE06's gap of 0.8 eV, has (0/−1) shallow, about 0.012 eV from the valence-band top by a hydrogen-like model.", "At a charge of 0, with one unpaired electron and 84% of the atoms' spin on one Re, it has 4 Ge at 2.43 Å, where Ge had 4 Ge at 2.46 Å. At a charge of −1, it has 4 Ge at 2.38 Å, where Ge had 4 Ge at 2.46 Å.", "The defect's own relaxation in DD-RSH-CAM gained 0.24 eV at 0, 0.00 eV at −1, 0.01 eV at −2 and 0.01 eV at −3.", "Where Re has a partly filled d or f shell, its levels are less sure, since its starting structures and spins come from semilocal functionals, and a hybrid too can misplace such a shell."]}, "run_times": ["HSE06 single point, with a search for lower states, in our DFT code (54 atoms): 157 s on 8 vCPUs (AMD EPYC).", "HSE06 relaxation, with a search for lower states, in our DFT code (54 atoms): 9 s on one H200.", "HSE06 band edges of the host in our DFT code (2 atoms): 3 s on 16 vCPUs (AMD EPYC).", "HSE06 relaxation, with a search for lower states, in our DFT code, 5 runs (54 atoms): 306 to 1,419 s each on 8 vCPUs (AMD EPYC).", "DD-RSH-CAM single point, with a search for lower states, in our DFT code (54 atoms): 198 s on 8 vCPUs (AMD EPYC).", "DD-RSH-CAM relaxation, with a search for lower states, in our DFT code (54 atoms): 18 s on one H200.", "DD-RSH-CAM band edges of the host in our DFT code (2 atoms): 4 s on 16 vCPUs (AMD EPYC).", "DD-RSH-CAM relaxation, with a search for lower states, in our DFT code, 5 runs (54 atoms): 550 to 2,090 s each on 8 vCPUs (AMD EPYC, Intel Xeon).", "HSE06 single point of a reference in our DFT code, 2 runs (2 atoms): 20 s each on 8 vCPUs (AMD EPYC).", "r²SCAN single point, with a search for lower states, in our DFT code, 2 runs (54 atoms): 49 to 116 s each on 8 vCPUs (AMD EPYC).", "r²SCAN single point of a reference in our DFT code, 2 runs (2 atoms): 3 to 13 s each on 8 vCPUs (AMD EPYC, Intel Xeon)."]}